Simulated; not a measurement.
{"formula": "LiAc3Co2O9", "space_group": "P-3m1", "property": "altermagnetism and spin splitting", "method": {"name": "r²SCAN+U (U = 2.3 eV on Co)", "program": "dft", "known_error": "Its classing of a given order agreed with a second analysis for all 137 antiferromagnets in our tests, so it is as sure as the calculated order and structure."}, "notes": ["The values leave out spin–orbit coupling.", "The remaining notes are on the crystal's structure and ground state.", "In our tests on oxides, the gap in r²SCAN with a U missed measured ones by 0.5 eV on average, and was about as often too wide as too narrow.", "With spin–orbit coupling a gap in r²SCAN+U is usually too narrow, so it needn't be nearer the real one than the gap without.", "r²SCAN+U can choose the wrong magnetic order, or give one to a crystal that really has none."], "caution": "The crystal's structure or ground state is in some doubt; see the notes after the results.", "values": {"is_altermagnet": false, "largest_spin_moment_within_a_sphere_μB": 1.03}, "structure": {"cell": {"a": 5.49, "c": 6.745}, "sites": [["Li", "1a", 0, 0, 0], ["Co", "2d", "1/3", "2/3", 0.3296], ["Ac", "1b", 0, 0, 0.5], ["Ac", "2d", "1/3", "2/3", 0.8367], ["O", "3f", 0.5, 0, 0.5], ["O", "6i", 0.175, 0.825, 0.1768]], "relaxed_in": "r²SCAN+U (U = 2.3 eV on Co)", "starting_structure": "a calculated one from the Alexandria database"}, "ground_state": {"method": "r²SCAN+U", "program": "dft", "energy_above_hull_meV_per_atom": 0, "magnetic_order": "antiferromagnetic"}, "notes_on_the_results": {"notes": ["In the calculated order, spins are opposed in 1/3 of the Co–Co pairs at 3.92 Å and in 2/3 at 5.46 Å. The real crystal's pattern can be another.", "It isn't an altermagnet, since a translation takes one spin's atoms to the other's, which makes the two spins' bands the same at every k-point. None of the orders that were searched is one.", "The remaining notes are on the crystal's structure and ground state.", "The ground state's band edges weren't searched for again with spin–orbit coupling, so its gap with that may be too wide."]}}